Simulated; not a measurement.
{"formula": "AgC2N5", "space_group": "P2_1/c", "property": "orbital make-up of the electronic states", "method": {"name": "r²SCAN, with Löwdin's projections of the states", "program": "our DFT code", "known_error": "In our tests on 61 crystals, our DFT code and VASP agreed within 0.05 eV on a centre and 1 point on a share nine times in ten, but another choice of orbitals often changes a share by 10 to 60% of itself, and typically moves a centre by 0.1 eV, or by 0.3 for an early metal's d and 0.7 for a metal's p."}, "notes": ["Our DFT code projects the states on free atoms' orbitals, made orthogonal by Löwdin's method, and our own script averages over energy, so counts and shares are approximate.", "A shell's centre is the mean energy of the middle 80% of its filled states, over all its element's atoms, and its marks are the means around their 10% and 90% points. Its count includes its share of the bonds, so a formally empty shell has one too.", "Energies are from the valence-band top, and states are counted down to −12 eV. A shell may have gaps between its marks, so its centre is a mean and needn't be a level. Weight in a distant band can pull a mark far out, and the centre too.", "The shares of the highest filled and the lowest empty state are means over any states that are degenerate with them. Those within 0.3 eV can differ, since a flatter band nearby can outweigh that state.", "The rest of the states lies in shells that aren't named, such as most elements' outer s, or in no orbital, as between the atoms. Most metals' empty p shells aren't projected on, so their neighbours' counts and shares take in part of that weight.", "The remaining notes are on the crystal's structure and ground state.", "The gap in r²SCAN is typically 20 to 30% too narrow, by our tests."], "caution": "Some of these results are doubtful; see the notes after them.", "structure": {"cell": {"a": 7.888, "b": 7.632, "c": 9.709, "beta": 135.05}, "sites": [["Ag", "4e", 0.1037, 0.0438, 0.3641], ["C", "4e", 0.3767, 0.6837, 0.6521], ["C", "4e", 0.4588, 0.1835, 0.8642], ["N", "4e", 0.1072, 0.738, 0.1358], ["N", "4e", 0.1909, 0.607, 0.723], ["N", "4e", 0.2208, 0.6866, 0.089], ["N", "4e", 0.3605, 0.5545, 0.7356], ["N", "4e", 0.324, 0.1806, 0.8773]], "relaxed_in": "r²SCAN", "starting_structure": "a calculated one from the Materials Cloud three-dimensional crystals database, as copied in the data set Massive Atomic Diversity"}, "values": {"filled_shells": {"Ag 4d": {"electrons_per_atom": 9.8, "centre_eV": -1.73, "lower_mark_eV": -3.8, "upper_mark_eV": -0.6}, "C 2p": {"electrons_per_atom": 2.2, "centre_eV": -5.61, "lower_mark_eV": -11.0, "upper_mark_eV": -2.1}, "N 2p": {"electrons_per_atom": 3.2, "centre_eV": -4.54, "lower_mark_eV": -9.2, "upper_mark_eV": -1.8}}, "shares_within_0.3_eV_of_the_valence_band_top_percent": {"Ag 4d": 59, "N 2p": 25, "C 2p": 3, "the rest": 13}, "shares_within_0.3_eV_of_the_conduction_band_bottom_percent": {"N 2p": 64, "C 2p": 29, "Ag 4d": 1, "the rest": 6}, "shares_of_the_highest_filled_state_percent": {"Ag 4d": 56, "N 2p": 28, "C 2p": 2, "the rest": 13}, "shares_of_the_lowest_empty_state_percent": {"N 2p": 63, "C 2p": 31, "Ag 4d": 1, "the rest": 4}}, "ground_state": {"method": "r²SCAN", "program": "our DFT code", "energy_above_hull_meV_per_atom": 481, "magnetic_order": "none"}, "notes_on_the_results": {"notes": ["What a shell has below the lowest energy that is counted, as in the 2s bands of N, O and F, is left out, so its count can be short. That limit may run through a band here, so the marks and centres of C 2p may depend on it.", "The remaining notes are on the crystal's structure and ground state.", "The crystal's relaxation moved far from the starting structure."]}, "run_times": {"this_property": ["Our DFT code, r²SCAN single point with density of states (32 atoms, 4×4×4 k-mesh, 448-point k-mesh for the density of states): 70 s on 16 vCPUs (AMD EPYC)."]}}